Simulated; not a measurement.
{"formula": "Hf4FeNiP2", "space_group": "Pm", "property": "Bader charges", "method": {"name": "r²SCAN, with Bader's analysis of the density", "program": "our DFT code", "known_error": "In our tests on over 100 crystals, our DFT code's and VASP's mean charges of an element differed by 0.01 e in the median, and by about 0.3 e at most, in perchlorates, where our DFT code's match a calculation with all the electrons."}, "notes": ["Sites are numbered by element in the order of the structure's list, and are given only where an element's atoms differ by 0.05 e or more.", "A Bader charge is not an oxidation state: in a salt it's usually smaller, and in an alloy it also counts how the atoms share the space.", "Our own script averages the atoms' charges, and gives any maximum of the density on a bond between two like atoms of a non-metal or metalloid to those atoms.", "Electrons between the atoms, as in an electride, count as an atom's unless the density has a maximum there.", "The values leave out spin–orbit coupling.", "The remaining notes are on the crystal's structure and ground state.", "r²SCAN puts the magnetic metals Cr, Fe and Co too low in energy beside many of their compounds, so one that has been made can seem unstable, most of all where that element is among its competing phases.", "r²SCAN can give a metal moments that are too large, or that the real one lacks, and can choose the wrong order."], "caution": "The crystal's structure or ground state is in some doubt; see the notes after the results.", "structure": {"cell": {"a": 5.197, "b": 3.551, "c": 7.471, "beta": 109.24}, "sites": [["Hf", "1a", 0, 0, 0], ["Hf", "1a", 0.4881, 0, 0.4925], ["Hf", "1b", 0.0637, 0.5, 0.6437], ["Hf", "1b", 0.5575, 0.5, 0.1399], ["Fe", "1a", 0.4082, 0, 0.8586], ["Ni", "1b", 0.1352, 0.5, 0.2817], ["P", "1a", 0.9172, 0, 0.3575], ["P", "1b", 0.6414, 0.5, 0.7795]], "relaxed_in": "r²SCAN", "starting_structure": "a calculated one from the Open Quantum Materials Database"}, "values": {"mean_charges_e": {"Hf": 1.5, "Fe": -1.23, "Ni": -1.39, "P": -1.69}, "charges_of_unlike_sites_e": {"Hf1": 1.53, "Hf2": 1.51, "Hf3": 1.47, "Hf4": 1.49, "P1": -1.63, "P2": -1.75}, "mean_basin_volumes_Å3": {"Hf": 14.3, "Fe": 17.2, "Ni": 16.9, "P": 19.5}}, "ground_state": {"method": "r²SCAN", "program": "our DFT code", "energy_above_hull_meV_per_atom": 57, "magnetic_order": "antiferromagnetic", "kind_of_order_is_decided_in_this_method": false}, "notes_on_the_results": {"notes": ["The remaining notes are on the crystal's structure and ground state.", "The magnetic order is undecided, since the lowest states are too close to rank with confidence."]}, "run_times": {"this_property": ["Our DFT code, r²SCAN single point with Bader charges (16 atoms, 336 k-points, spin-polarised): 4.1 min on 16 vCPUs (AMD EPYC)."]}}